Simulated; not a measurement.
{"formula": "Sn2GeF8", "space_group": "C2/m", "property": "lattice thermal conductivity", "of": {"temperature_K": 300}, "method": {"name": "harmonic phonons by finite displacements in r²SCAN+rVV10", "program": "Our DFT code for the forces and phonopy 4.13 for the interpolation, with our own scripts for the force constants and sums", "known_error": "In our tests of r²SCAN, 11 of 136 crystals with a measured structure had an imaginary mode, and in 7 crystals whose lowest mode was at 20i to 73i cm⁻¹, VASP's lay within 9 cm⁻¹ of it."}, "notes": ["Wavevectors q are in the reciprocal axes of the conventional cell.", "The values leave out spin–orbit coupling.", "The remaining notes are on the crystal's structure and ground state.", "The gap of a halide in r²SCAN+rVV10 is typically 25 to 35% too narrow, by our tests."], "caution": "Some of these results are doubtful; see the notes after them.", "structure": {"cell": {"a": 9.406, "b": 7.13, "c": 5.32, "beta": 105.67}, "sites": [["Sn", "4i", 0.355, 0, 0.7097], ["Ge", "2a", 0, 0, 0], ["F", "4i", 0.1148, 0, 0.7795], ["F", "4i", 0.3999, 0, 0.1167], ["F", "8j", 0.1152, 0.1785, 0.1966]], "relaxed_in": "r²SCAN+rVV10", "starting_structure": "a calculated one from the Alexandria database"}, "values": {"conductivity_W_per_m_K": null}, "ground_state": {"method": "r²SCAN+rVV10", "program": "our DFT code", "energy_above_hull_meV_per_atom": 24, "magnetic_order": "none"}, "notes_on_the_results": {"notes": ["No conductivity was calculated, since the Boltzmann equation needs every phonon to be real.", "There are imaginary modes at 3 of the 6 wavevectors that were calculated. The lowest calculated mode is 38i cm⁻¹ at q = (0, 0, 1/2). It has 100% of its kinetic energy on F. F moves furthest. So the crystal would distort at 0 K, unless zero-point motion prevents it. Heat can make such a structure stable, which harmonic phonons can't show."]}, "run_times": {"this_property": ["Our DFT code, r²SCAN+rVV10 single point, 23 runs (11 atoms, 64 k-points): 11 to 16 s each on 4 vCPUs (AMD EPYC), summing to 5.2 min.", "Our DFT code, r²SCAN+rVV10 single point, 69 runs (22 atoms, 32 k-points): 6 to 12 s each on 16 vCPUs, summing to 10 min.", "Our DFT code, r²SCAN DFPT permittivity and Born charges with their ground state (11 atoms, 60 k-points, further k-points of its own for the field's response): 9 s on 16 vCPUs (AMD EPYC).", "phonopy, phonon spectrum and thermal properties from given force constants (11 atoms): 4 s on 4 vCPUs (AMD EPYC).", "phonopy, phonon density of states from given force constants (11 atoms): 2 s on 4 vCPUs (AMD EPYC).", "Together these used 3.1 vCPU-hours."]}}